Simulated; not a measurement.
{"formula": "Ag3Sn3Se8", "space_group": "R-3m", "property": "Mössbauer parameters", "of": {"nucleus": "119Sn"}, "method": {"name": "r²SCAN+rVV10", "program": "dft", "known_error": "In our tests its isomer shifts missed 27 measured ones by 0.12 mm/s on average, and its splittings were typically a quarter off, and too large for tin(II)."}, "notes": ["The parameters are for atoms at rest. Velocities are for the γ ray of 23.87 keV. The splitting has the sign of eQVzz, for the excited level's tabulated quadrupole moment Q of −132 mb (Stone, IAEA, INDC(NDS)-0833, 2021).", "The hyperfine field rests on the calculated magnetic order, leaves out its orbital and dipolar parts, and isn't given as a value. At Sb in Pd₂MnSb it was 15% too large (Phys. Rev. C 13, OSTI 7362589).", "The isomer shift is against CaSnO₃ or SnO₂, from the density at the nucleus by a straight line that is fitted to the measured shifts of 27 sites. How well it ranks similar crystals hasn't been tested.", "Spin–orbit coupling is left out, which can move the gradients at and beside Sn. In our tests it moved some heavy elements' by next to nothing, and Bi's in Bi₂Se₃ by over half.", "The gradients are those of the magnetic state, whose order, uneven filling of the orbitals or slight distortion can give a site a gradient or an asymmetry that the structure's symmetry forbids."], "caution": "The crystal's structure or ground state is in some doubt; see the notes after the results.", "structure": {"cell": {"a": 7.96, "c": 19.412}, "sites": [["Ag", "3a", 0, 0, 0], ["Ag", "6c", 0, 0, 0.3878], ["Sn", "9d", 0.5, 0, 0.5], ["Se", "6c", 0, 0, 0.2473], ["Se", "18h", 0.1539, 0.8461, 0.0871]], "relaxed_in": "r²SCAN+rVV10", "starting_structure": "a calculated one from the Alexandria database"}, "values": {"sites": {"Sn": {"isomer_shift_mm_per_s": 1.53, "quadrupole_splitting_mm_per_s": -0.45, "Vzz_1e21_V_per_m2": 5.37, "asymmetry": 0.29, "Vzz_axis": "towards a neighbouring Se", "contact_hyperfine_field_T": null}}}, "ground_state": {"method": "r²SCAN+rVV10", "program": "dft", "energy_above_hull_meV_per_atom": 32, "magnetic_order": "ferromagnetic", "kind_of_order_is_decided_in_this_method": false}, "notes_on_the_results": {"notes": ["At Sn the calculation gives a contact hyperfine field of −0.1 T, counted as positive along the crystal's net spin moment.", "By Löwdin's projections, Sn's valence shell holds 1.30 s and 2.04 p electrons, of which the p orbital along the axis of Vzz holds 0.67 electrons, and the two across it 0.69 each on average. These counts move charge from anions to cations, so they compare only between sites with like neighbours, and to about 0.03 electron. In our tests an imbalance of under 0.2 electron followed the gradient poorly. In a few test crystals an s electron was worth about +3.6 mm/s of shift, and a p electron −0.4.", "The remaining notes are on the crystal's structure and ground state.", "The magnetic order is undecided, since a rougher run with opposed spins, which are slight within the atomic spheres, ended near or below parallel spins and wasn't followed up. DFT often gives a metal weak moments that the real one lacks, so this one's may not be real."]}, "run_times": {"this_property": ["r²SCAN+rVV10 single point with electric field gradients, 2 runs (14 atoms, spin-polarised): 63 s (7×7×7 k-mesh) and 68 s (8×8×8 k-mesh) on 16 vCPUs.", "r²SCAN+rVV10 single point (14 atoms, 7×7×7 k-mesh, spin-polarised): 63 s on 16 vCPUs (AMD EPYC).", "Together these used 52 vCPU-minutes."]}}